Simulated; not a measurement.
{"formula": "Pt2Sn3", "space_group": "P6_3/mmc", "property": "dilute substitutional solute", "of": {"solute": "In"}, "method": {"name": "r²SCAN supercell, relaxed in a fixed cell and corrected for its strain", "program": "dft", "known_error": "In pure non-magnetic metals, plain r²SCAN missed 22 measured heats of solution by 0.13 eV on average and up to 0.5, 32 changes of volume by 0.6 Å³ and up to 3.8, with transition metals' the worst, and 18 bindings with a vacancy by 0.07 eV and up to 0.2, and all three heats at saturation were 0.3 to 0.7 eV too high; no compound was checked."}, "notes": ["One atom of In took the place of one of Sn or Pt in a supercell of 70 atoms that repeats every 11.6 Å, and the atoms were relaxed in the fixed cell. Each of three unlike sites was calculated.", "An element's sites are numbered in the order in which the structure lists them.", "The values leave out spin–orbit coupling."], "structure": {"cell": {"a": 4.37, "c": 13.058}, "sites": [["Pt", "4f", "1/3", "2/3", 0.1429], ["Sn", "2b", 0, 0, 0.25], ["Sn", "4f", "1/3", "2/3", 0.5711]], "relaxed_in": "r²SCAN", "starting_structure": "a measured one from the Crystallography Open Database"}, "values": {"replaces": "Sn", "site": ["Sn", "2b", 0, 0, 0.25], "heat_of_solution_from_its_element_eV": -0.44, "chemical_potential_of_the_replaced_atom_for_that_heat_from_its_element_eV": -0.13, "heat_of_solution_at_saturation_eV": 0.05, "change_of_volume_Å3_per_solute_atom": -0.9}, "ground_state": {"method": "r²SCAN", "program": "dft", "energy_above_hull_meV_per_atom": 0, "magnetic_order": "none"}, "notes_on_the_results": {"notes": ["Its heat of solution on Sn1 is −0.44 eV, counted from tetragonal In (space group I4/mmm), so dissolving it gives off heat. That is for the growth of the host that favours the solute most, with a chemical potential, counted from the element at 0 K, of −0.13 eV for Sn, in equilibrium with solid PtSn from the Materials Project. The heat would be −0.37 eV on Sn2 and 0.87 eV on Pt, in the growth that favours each. So those differences needn't be site preferences. The In prefers the site of Sn1 to that of Pt by 1.39 eV where the host is grown poorest in Sn, and the site of Sn1 to that of Pt by 1.25 eV where it is poorest in Pt. At saturation the heat on Sn1 is 0.05 eV, with chemical potentials, counted from the elements at 0 K, of −0.49 eV for In and −0.13 eV for Sn, in equilibrium with solid PtSn from the Materials Project and solid Pt₃In₂Sn₄ from our own calculations. That heat depends on how stable solid Pt₃In₂Sn₄ really is, for which only a predicted structure was used. The higher the heat at saturation, the less dissolves.", "With the In on Sn1, relaxing moves the nearest atoms: 6 Pt by 0.02 Å outwards; 6 Sn by 0.03 Å inwards. The In stays on the site, and as nearest neighbours has 6 Pt at 2.91 Å and 6 Sn at 3.41 Å. By the cell's stress and the host's bulk modulus, each atom of In would shrink the crystal by 0.9 Å³, or 4% of a mean atom's volume. This state has no moments, and no run started with one on the solute.", "On Sn2 the In would change the volume by −1.2 Å³, and has 4 Pt at 2.72 to 2.85 Å and 3 Sn at 3.09 Å. On Pt it would change the volume by +16.1 Å³, and has 1 Pt at 2.67 Å and 7 Sn at 2.85 to 3.08 Å.", "No site between the atoms was calculated. Each cell was relaxed again after the In had been pushed 0.3 Å off its place, so that no symmetry could hold it. That gained no more than 0.02 eV. A lower form may still have been missed. Zero-point motion and the entropy of vibrations are left out."]}, "run_times": {"this_property": ["Choice of a supercell: 2 s on 16 vCPUs (AMD EPYC).", "r²SCAN single point, 3 runs (10 atoms, 875 k-points): 24 to 25 s each on 4 vCPUs (AMD EPYC), summing to 74 s.", "r²SCAN single point, 6 runs (70 atoms): from 69 s (18 k-points, spin-polarised) to 3.5 min (5×5×5 k-mesh) on 16 vCPUs (AMD EPYC), summing to 14 min.", "r²SCAN relaxation in a fixed cell, 9 runs (70 atoms, 18 k-points): from 54 s (4 steps) to 3.3 min (5 steps) on 16 vCPUs, summing to 15 min.", "Together these used 7.9 vCPU-hours.", "Its runs, timed or not, include those on the perfect crystal, but not any shared ones behind its elements' energies and its competing phases."]}}